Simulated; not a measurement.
{"formula": "PbBiO2I", "space_group": "I4mm", "property": "refractive index and optical absorption", "method": {"name": "r²SCAN with spin–orbit coupling, by independent particles, with the shift that would give HSE06's gap without the coupling, and without excitons, local fields or phonons", "program": "dft", "known_error": "In our tests it missed 15 measured gaps of compounds of Tl, Pb or Bi by 0.4 eV on average, mostly too low, and eight refractive indices were 4% too high."}, "notes": ["Each transition is smeared by 0.1 eV, which limits how well an onset is placed.", "In our tests on five halides of Tl or Pb, HSE06's gap with the coupling was 0.4 to 1.0 eV narrower than the measured one.", "The remaining notes are on the crystal's structure and ground state.", "With spin–orbit coupling a gap in r²SCAN is usually too narrow, so it needn't be nearer the real one than the gap without."], "structure": {"cell": {"a": 4.031, "c": 13.96}, "sites": [["Pb", "2a", 0, 0, 0], ["Bi", "2a", 0, 0, 0.329], ["O", "4b", 0, 0.5, 0.4055], ["I", "2a", 0, 0, 0.6717]], "relaxed_in": "r²SCAN", "starting_structure": "a calculated one from the Materials Project"}, "values": {"refractive_index_at_long_wavelengths": 2.59, "electronic_permittivity": 6.68, "refractive_index_at_589_nm": 2.91, "refractive_index_at_589_nm_by_polarisation": {"across c": 3.01, "along c": 2.69}, "birefringence_at_long_wavelengths": 0.163, "birefringence_at_589_nm": 0.323, "abbe_number": null, "onset_of_direct_absorption_at_1_per_μm_eV": 2.2, "onset_above_band_gap_eV": 0.15, "onset_of_direct_absorption_at_10_per_μm_eV": 2.78, "direct_absorption_at_589_nm_per_μm": 0, "efficiency_of_an_ideal_solar_cell_0.5_μm_thick_by_direct_absorption_percent": 16.7}, "ground_state": {"method": "r²SCAN", "program": "dft", "energy_above_hull_meV_per_atom": 17, "magnetic_order": "none"}, "notes_on_the_results": {"notes": ["Every transition is moved up by 0.48 eV, which without the coupling would make the least direct gap 3.06 eV, as in HSE06. The coupling narrows r²SCAN's least direct gap by 0.86 eV, to 1.72 eV, which the shift makes 2.20 eV. It narrows r²SCAN's band gap by 0.58 eV, and the same change turns the 2.63 eV in HSE06 into 2.05 eV.", "Some polarisation reaches 1 per μm at 2.20 eV, and at 2.37 eV all of them do, a spread of 0.17 eV. By axis, it is first reached at 2.20 eV across c and 2.37 eV along c.", "Up to 9 eV, the mean ε₂, smoothed by 0.1 eV, has peaks of 9.0 at 4.7 eV and 8.3 at 5.9 eV.", "The mean index rises by 0.2107 from 656 to 486 nm, for an Abbe number of 9.1, which doesn't count, since the crystal absorbs at or near those wavelengths.", "Sunlight (AM1.5G) offers 13.5 mA/cm² above the band gap of 2.05 eV, of which a film 500 nm thick on a mirror, with no reflection at its front, absorbs 10.4 by direct transitions. With only the radiative loss of a perfect absorber with that gap, a film's efficiency would be 16.7%.", "Without the coupling, by the same functional and shift, absorption would reach 1 per μm at 3.06 eV, which is 0.43 eV above its band gap of 2.63 eV; the index at 589 nm would be 2.66; the Abbe number would be 11.0; a film's efficiency would be 3.2%.", "The remaining notes are on the crystal's structure and ground state.", "The crystal lies 17 meV per atom above another structure of this formula, one from our own calculations in space group Cmcm.", "Without spin–orbit coupling, a wide gap in r²SCAN of an oxide of Bi is typically within about 10% of the measured edge of absorption."]}, "run_times": {"this_property": ["r²SCAN single point, 2 runs (5 atoms): 6 s (72 k-points) and 11 s (400 k-points) on 4 vCPUs (Intel Xeon 6975P-C).", "HSE06 single point with band energies (5 atoms, 72 k-points, bands at 2 k-points): 16 s on 16 vCPUs (Intel Xeon Platinum 8375C).", "r²SCAN+SOC single point with band energies (5 atoms, 72 k-points, with a search for the band edges over many further k-points): 6 s on 16 vCPUs (Intel Xeon 6975P-C).", "r²SCAN+SOC single point with independent-particle optics (5 atoms, 147 k-points, 31,752-point k-mesh for the optics, 102 bands): 14 min on 16 vCPUs (Intel Xeon).", "r²SCAN single point with independent-particle optics (5 atoms, 147 k-points, 31,752-point k-mesh for the optics, 51 bands): 2.1 min on 16 vCPUs (Intel Xeon).", "r²SCAN single point with independent-particle optics (5 atoms, 147 k-points, 51 bands, k·p interpolation between the k-points): 24 s on 4 vCPUs (Intel Xeon).", "Together these used 4.4 vCPU-hours."]}}